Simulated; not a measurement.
{"formula": "RbCoAsO4", "space_group": "R-3", "property": "effective masses", "method": {"name": "r²SCAN+U without spin–orbit coupling or phonons, as the bare bands' conductivity masses, averaged over each edge's carriers at 300 K", "program": "The DFT code and BoltzTraP2 26.3.1"}, "notes": ["A carrier's mass is the harmonic mean over directions.", "The distance to the next band is the least at one k-point, among the states within 0.1 eV of the edge.", "The masses are averaged over magnetic domains.", "The moments are held in their order, which a real crystal may have lost at 300 K. Another order, even of nearly the same energy, can halve or double a heavy mass.", "Values are capped at 50 mₑ. A heavier mass is only rough, and the interpolation's noise can make it far too light.", "These masses can depend strongly on the U, and with the same U two codes differed by a quarter in one of our tests. Real carriers in such a crystal may hop as small polarons, which are left out.", "The remaining notes are on the crystal's structure and ground state.", "In our tests on oxides, the gap in r²SCAN with a U missed measured ones by 0.5 eV on average, and was about as often too wide as too narrow.", "r²SCAN+U can choose the wrong magnetic order, or give one to a crystal that really has none."], "caution": "Some of these results are doubtful; see the notes after them.", "values": {"electron_mass_mₑ": 0.45, "electron_masses_by_direction_mₑ": {"in the ab plane": 0.42, "along c": 0.54}, "electron_density_of_states_mass_mₑ": 0.44, "effective_density_of_conduction_states_at_300_K_per_cm3": 7.4e+18, "distance_to_the_next_conduction_band_of_its_spin_eV": 0.34, "hole_mass_mₑ": 12, "hole_masses_by_direction_mₑ": {"in the ab plane": 7.8, "along c": "over 50"}, "hole_density_of_states_mass_mₑ": 11, "effective_density_of_valence_states_at_300_K_per_cm3": 8.7e+20, "distance_to_the_next_valence_band_of_its_spin_eV": 0.0}, "structure": {"cell": {"a": 5.077, "c": 29.722}, "sites": [["Rb", "6c", 0, 0, 0.2107], ["Co", "6c", 0, 0, 0.3353], ["As", "6c", 0, 0, 0.0585], ["O", "6c", 0, 0, 0.1148], ["O", "18f", 0.0062, 0.3235, 0.9596]], "relaxed_in": "r²SCAN+U (U = 2.3 eV on Co)", "starting_structure": "a guess, made by putting other elements into another crystal's structure, and relaxing or resizing it with learned potentials"}, "ground_state": {"method": "r²SCAN+U", "program": "dft", "energy_above_hull_meV_per_atom": 0, "magnetic_order": "antiferromagnetic"}, "notes_on_the_results": {"notes": ["Holes: 7.78 mₑ in the ab plane and over 3900 along c, with a harmonic mean of 11.7. Their density-of-states mass, with all bands and valleys, is 10.6 mₑ. At the edge's own wavevector, the next band of its spin lies 0.47 eV lower. Among the states within 0.1 eV of the edge, that vertical distance falls to zero.", "The magnetic cell is twice as large as the crystal's primitive cell. That folds the bands, so the next band can be the same one, brought from another wavevector."], "on_the_method": {"known_error": "We have no test on magnets or on bands as narrow as its holes', whose masses depend strongly on the functional and the U, and whose real carriers often hop as small polarons."}}, "run_times": {"this_property": ["r²SCAN+U single point with band energies, 6 runs (28 atoms, 128 k-points, spin-polarised): from 80 s (bands at 1 k-point) to 4.2 min (bands at 274 k-points) on 16 vCPUs (Intel Xeon), summing to 15 min.", "BoltzTraP2, band interpolation and Boltzmann transport (28 atoms, 8 bands, 573 irreducible k-points): 6 s on 4 vCPUs (Intel Xeon).", "Together these used 4.0 vCPU-hours."]}}